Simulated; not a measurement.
{"formula": "CuNbO3", "space_group": "C2/m", "property": "point defect", "of": {"defect": "Cl on O's site", "site": ["O", "4i", 0.3161, 0, 0.9803]}, "method": {"name": "HSE06 supercell at one k-point, with the atoms held where r²SCAN left them after a search in PBEsol, and corrected for its size", "program": "VASP 6.6.1, with our DFT code for the band gap and the permittivities, and pydefect 0.10.1 for the correction", "known_error": "Twenty donors' levels were 0.13 eV from measured ones on average, but the eight deeper than 0.1 eV were 0.3 off and the worst 1.2."}, "notes": ["Only the nearest neighbours are listed, so longer bonds may be left out.", "The remaining notes are on the crystal's structure and ground state.", "r²SCAN binds monovalent Cu in oxides too weakly against divalent Cu and the metal, by about 0.1 eV for each Cu atom in our test against measurement. So it makes Cu₂O unstable against CuO and Cu, though the real one is stable.", "r²SCAN puts Cu's and Ag's filled d levels too high, so such a compound's gap is typically 0.8 to 1.5 eV too narrow, and can close."], "caution": "Some of these results are doubtful; see the notes after them.", "structure": {"cell": {"a": 9.545, "b": 8.549, "c": 6.746, "beta": 90.47}, "sites": [["Cu", "4g", 0, 0.1536, 0], ["Cu", "4i", 0.2184, 0, 0.2057], ["Nb", "4h", 0, 0.2015, 0.5], ["Nb", "4i", 0.2519, 0, 0.7297], ["O", "4i", 0.1287, 0, 0.4435], ["O", "4i", 0.3161, 0, 0.9803], ["O", "8j", 0.0956, 0.1636, 0.761], ["O", "8j", 0.131, 0.3381, 0.3913]], "relaxed_in": "r²SCAN", "starting_structure": "a measured one from the Crystallography Open Database"}, "values": {"host_band_gap_eV": 2.21, "stable_charges": [1, 0], "further_charges_may_be_stable": true, "transition_levels": [{"charges": "+1/0", "above_valence_band_eV": 1.54, "below_conduction_band_eV": 0.67}]}, "ground_state": {"method": "r²SCAN", "program": "our DFT code", "energy_above_hull_meV_per_atom": 32, "magnetic_order": "none"}, "notes_on_the_results": {"notes": ["Charges from +1 to −1 were calculated, in a supercell of 80 atoms whose images lie 10.9 Å apart. There, at one mean-value k-point, away from Γ, VASP relaxed ten defect structures with PBEsol, and then, with r²SCAN, the best at each charge that the defect held. A relaxation stops, often at its first step in the second functional, once it is predicted to gain under 4 meV more in the first or 8 meV in the second, and that gain is counted. One that runs out of steps may have up to 50 meV left. The size correction (after Kumagai and Oba) uses a static permittivity of 10 to 26 by axis. Of three sites it is on the one that is lowest at a charge of +1, by 0.25 and 1.03 eV in PBEsol. Its other charges were started only there, and on another site its levels may differ. Of the four sites that O has, only three were calculated.", "VASP then ran HSE06 on three of the defect's structures and on the perfect cell, with the atoms held. Those are the states that were stable in r²SCAN or might become so, and the hybrid hasn't tested any other charge. The valence-band top is the perfect cell's highest level, moved by r²SCAN's step from its k-point to the true top, and the gap of 2.2 eV is HSE06's by our DFT code.", "As the Fermi level rises through the gap, the defect's charge goes from +1 to 0. (+1/0) lies 1.54 eV above the valence-band top and 0.67 eV below the conduction-band bottom. No negative state was found to be stable in the gap (but no starting structure put a second electron into the first one's distortion).", "Counting from the valence-band top, the study from r²SCAN's energies, in the same gap, has (+1/0) at 1.75 eV. That study's energy at a charge of 0 isn't plain r²SCAN's, whose self-interaction tends to spread a carrier. The trapped electron's energy is taken from its orbital, as calculated in the same structure without that carrier.", "At a charge of +1, it has 1 Cu at 2.10 Å and 1 Nb at 2.46 Å, where O had 1 Cu at 1.79 Å and 1 Nb at 1.79 Å, and lies 0.5 Å off the site. At a charge of 0, with one unpaired electron and 69% of the atoms' spin on one Nb, it has 1 Cu at 2.10 Å and 1 Nb at 2.47 Å, where O had 1 Cu at 1.79 Å and 1 Nb at 1.79 Å, and lies 0.6 Å off the site.", "At a charge of +1, HSE06 leaves a force of 0.8 eV/Å, net of any in the perfect cell, on an atom, so that state might gain up to some tenths of an eV by relaxing. With self-interaction taken out, the study in r²SCAN traps an electron 0.45 eV from the conduction-band bottom, at a charge of 0. Methods can differ by half an eV or more on such a carrier, even on one structure.", "At a charge of −1 the extra electrons spread widely from each of the search's usual starting structures that settled in PBEsol, whose conduction band lies too low. A DX centre isn't ruled out."]}, "run_times": {"this_property": ["Our DFT code, r²SCAN single point (20 atoms, 36 k-points): 9 s on 4 vCPUs (AMD EPYC).", "Our DFT code, HSE06 single point with band energies (20 atoms, 75 k-points, bands at 5 k-points): 4.6 min on 16 vCPUs (AMD EPYC).", "Our DFT code, r²SCAN single point with band energies (20 atoms, 72 k-points, bands at 4 k-points): 12 s on 4 vCPUs (AMD EPYC).", "Our DFT code, r²SCAN DFPT Γ-point phonons, permittivity and Born charges with their ground state (20 atoms, 96 k-points, further k-points of its own for the field's response): 1.8 min on 16 vCPUs (AMD EPYC).", "pydefect, finite-size charge corrections, 13 runs: 2 to 4 s each on 4 vCPUs (AMD EPYC), summing to 34 s.", "Its runs, timed or not, include those on the perfect crystal, and the semilocal search for the defect's structures."]}}